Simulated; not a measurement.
{"formula": "Cs2SnI2Cl2", "space_group": "I4/mmm", "property": "electric field gradients and quadrupole couplings", "method": {"name": "r²SCAN+rVV10", "program": "dft", "known_error": "In our tests on 74 crystals, 83 quadrupole couplings of various elements lay typically 10% from the measured ones, and within 25% four times in five, though small ones can be far off."}, "notes": ["The gradients are for atoms at rest. Vzz is the tensor's principal value of largest size. A coupling is the size of eQVzz/h, for the isotope's tabulated quadrupole moment Q (Stone, IAEA, INDC(NDS)-0833, 2021).", "Spin–orbit coupling is left out, which can move the gradients at and beside Sn and I. In our tests it moved some heavy elements' by next to nothing, and Bi's in Bi₂Se₃ by over half.", "The remaining notes are on the crystal's structure and ground state.", "The gap of a halide in r²SCAN+rVV10 is typically 25 to 35% too narrow, by our tests.", "With spin–orbit coupling a gap in r²SCAN+rVV10 is usually too narrow, so it needn't be nearer the real one than the gap without."], "structure": {"cell": {"a": 5.555, "c": 18.804}, "sites": [["Cs", "4e", 0, 0, 0.3711], ["Sn", "2a", 0, 0, 0], ["I", "4e", 0, 0, 0.1681], ["Cl", "4c", 0, 0.5, 0]], "relaxed_in": "r²SCAN+rVV10", "starting_structure": "a calculated one from the Open Quantum Materials Database"}, "values": {"sites": {"Cs": {"Vzz_1e21_V_per_m2": 0.57, "asymmetry": 0.0, "isotope": "133Cs", "quadrupole_coupling_size_MHz": 0.047, "highest_NQR_line_MHz": 0.01}, "Sn": {"Vzz_1e21_V_per_m2": -5.96, "asymmetry": 0.0}, "I": {"Vzz_1e21_V_per_m2": 18.4, "asymmetry": 0.0, "isotope": "127I", "quadrupole_coupling_size_MHz": 306, "highest_NQR_line_MHz": 91.8}, "Cl": {"Vzz_1e21_V_per_m2": 10.0, "asymmetry": 0.18, "Vzz_axis": "at right angles to c (towards a neighbouring Sn)", "isotope": "35Cl", "quadrupole_coupling_size_MHz": 19.8, "highest_NQR_line_MHz": 9.96}}}, "ground_state": {"method": "r²SCAN+rVV10", "program": "dft", "energy_above_hull_meV_per_atom": 0, "magnetic_order": "none"}, "notes_on_the_results": {"notes": ["By Löwdin's projections, Cl's p orbital along the axis of Vzz holds 1.68 electrons, and the two across it 1.88 each on average. These counts move charge from anions to cations, so they compare only between sites with like neighbours, and to about 0.03 electron. In our tests such counts followed large changes of a gradient, but not always those of about 10%."]}, "run_times": {"this_property": ["r²SCAN+rVV10 single point with electric field gradients (7 atoms, 147 k-points): 14 s on 4 vCPUs (AMD EPYC).", "r²SCAN+rVV10 single point (7 atoms, 147 k-points): 11 s on 4 vCPUs (AMD EPYC).", "Together these used 1.7 vCPU-minutes."]}}